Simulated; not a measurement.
{"formula": "Sc3GaO6", "space_group": "R-3", "property": "point defect", "of": {"defect": "Sc vacancy"}, "method": {"name": "r²SCAN supercell at one k-point, searched from several starting structures in PBEsol, corrected for its size, and set against HSE06's band edges", "program": "VASP 6.6.1, with our DFT code for the band edges and the permittivity, and pydefect 0.10.1 for the correction", "known_error": "This sort of defect wasn't checked systematically, but donors' levels deeper than 0.1 eV were 0.4 eV from measured ones on average, and anion vacancies' 0.6 eV, and localised holes were up to 0.8 eV too deep; formation energies were 0.5 eV off for Schottky and Frenkel pairs, nearly all in halides, and a like calculation of neutral oxygen vacancies was 0.8 eV off."}, "notes": ["Charges from +3 to −3 were calculated, in a supercell of 80 atoms whose images lie 10.2 Å apart. There, at one mean-value k-point, away from Γ, VASP relaxed 69 defect structures with PBEsol, and then, with r²SCAN, the best at each charge that the defect held. A relaxation stops, often at its first step in the second functional, once it is predicted to gain under 4 meV more in the first or 8 meV in the second, and that gain is counted. One that runs out of steps may have up to 50 meV left. The size correction (after Kumagai and Oba) uses a static permittivity of 12.9 to 14.4 by axis.", "At a charge of −1 or above, the vacancy's holes can bond the anions around it in many ways. So further starting structures brought those anions together, or moved one towards the empty site. The most promising new structures, if any, were also relaxed in r²SCAN, and count where it finds them clearly lower. A still lower one isn't ruled out.", "The remaining notes are on the crystal's structure and ground state.", "The gap in r²SCAN is typically 20 to 30% too narrow, by our tests."], "caution": "Some of these results are doubtful; see the notes after them.", "values": {"host_band_gap_eV": 6.26, "stable_charges": null, "transition_levels": [{"charges": "-1/-2", "above_valence_band_eV": null, "below_conduction_band_eV": null}, {"charges": "-2/-3", "above_valence_band_eV": 2.1, "below_conduction_band_eV": 4.16, "kind": "hole localised at the defect"}], "formation_energy_with_fermi_level_at_valence_band_top_eV": {"+3": 3.23, "+1": 4.47, "0": 5.71, "-1": null, "-2": 9.06, "-3": 11.16}, "formation_energy_with_fermi_level_in_mid_gap_eV": 1.77, "growth_for_these_energies": {"favours_the_defect": "most", "chemical_potentials_from_elements_at_0_K_eV": {"Sc": -7.99}, "in_equilibrium_with": ["the phases into which the crystal would decompose, in its place", "O₂ gas at 1000 K and 1 bar", "solid Sc₂O₃ from the Materials Project"]}, "opposite_growth": {"chemical_potentials_from_elements_at_0_K_eV": {"Sc": -4.6}, "in_equilibrium_with": ["the phases into which the crystal would decompose, in its place", "solid Sc₂O₃ from the Materials Project", "solid ScGaO₃ from the Materials Project", "solid GaO from our own calculations"], "adds_to_formation_energy_eV": 3.4}, "unpaired_electrons": {"-2": 1, "-3": 0}, "capture_of_a_carrier": {"charge_before": -2, "captures": "electron", "zero_phonon_line_eV": 4.16, "relaxation_energy_eV": 1.11, "mean_phonon_energy_meV": 61, "huang_rhys_factor": 18.3, "classical_barrier_to_nonradiative_capture_eV": 2.08, "emission_peak_if_radiative_eV": 3.05, "emission_width_at_300_K_eV": 0.68}}, "structure": {"cell": {"a": 8.773, "c": 10.228}, "sites": [["Sc", "18f", 0.0421, 0.2673, 0.2057], ["Ga", "3a", 0, 0, 0], ["Ga", "3b", 0, 0, 0.5], ["O", "18f", 0.0253, 0.2077, 0.4006], ["O", "18f", 0.0272, 0.1867, 0.8791]], "relaxed_in": "r²SCAN", "starting_structure": "a calculated one from the Alexandria database"}, "ground_state": {"method": "r²SCAN", "program": "our DFT code", "energy_above_hull_meV_per_atom": 11, "magnetic_order": "none"}, "notes_on_the_results": {"notes": ["Aligned by the mean electrostatic potential, HSE06's valence-band top lies 0.72 eV below r²SCAN's, and its conduction-band bottom 0.58 eV above r²SCAN's, whose gap is 4.96 eV with the supercell's settings. Unless it is said below, a deep level stays put while those edges move, so its depth changes by that edge's shift.", "The level (−1/−2) isn't given: a further hole may well be held like the one before it, but this method can't show how deeply. At the level (−2/−3) the hole is localised on a single O (one with 1 Ga and 2 Sc neighbours). Its energy is taken from the orbital that it empties, in the distorted cell with that orbital filled, since r²SCAN would spread it out, and moves with the valence-band top from r²SCAN to HSE06.", "At a charge of −3, its 6 nearest O (at first 2.05 to 2.18 Å away) move by 0.1 to 0.3 Å outwards. At a charge of 0, with one unpaired electron and 87% of the atoms' spin on two O, one O atom nearby moves 1.3 Å, and then has 1 O at 1.36 Å. At a charge of +1, with two unpaired electrons and 77% of the atoms' spin on two O, one O atom nearby moves 1.1 Å towards the site, and then has 1 O at 1.25 Å, while one other O atom moves 0.7 Å towards the site. At a charge of +3, with two unpaired electrons and 75% of the atoms' spin on four O, one O atom nearby moves 1.4 Å towards the site, and then has 2 O at 1.33 to 1.41 Å. At a charge of −2 the defect has the localised hole. 68% of its orbital is on one O, with 8% on another O nearby. The first O's bond to Ga, of 1.91 Å, lengthens by 0.08 Å, and its 2 bonds to Sc, of 2.01 Å, lengthen by 0.11 Å.", "These energies put the crystal 11 meV per atom above its competing phases of other formulas, which is within the functional's error, so it is taken as level with them, which narrows the chemical potentials' range or fixes them.", "At a charge of −2 the defect can capture an electron from the conduction-band bottom, which frees 4.16 eV. The atoms then move, by 1.8 amu^½ Å in mass-weighted distance, and give 1.11 eV to phonons, so the emission peaks at 3.05 eV. Of that relaxation, 0.37 eV is the correction for the cell's size, mostly for the ions' polarisation beyond it. The motion and its forces are only those within the cell. By the forces that set off that motion, the phonons' mean energy is 61 meV, and so the Huang–Rhys factor is 18. That makes the band 0.61 eV wide at half its height in the cold, and 0.68 eV at 300 K. The two states' parabolas cross 2.1 eV up, which is the classical barrier to capture without light. Any error in HSE06's gap passes into these energies. Stiff modes rule the phonons' mean energy, so the Huang–Rhys factor is a lower bound. The electron is taken from its band's edge, though by this method it first traps itself in this crystal, by perhaps 0.24 eV, which would lower the zero-phonon line by as much. In our tests in GaN, this method's emission peaks were 0.15 to 0.9 eV too low.", "These further numbers aren't settled. States at a charge of +2 and −1 aren't counted, since this method can't put a further, loosely held hole on the same footing as the trapped first one. If they are counted, then by r²SCAN's own states, at +3, +2, +1, 0, −1, −2 and −3, without the trapped one, (+3/+2) lies 0.43 eV above the valence-band top, (+2/+1) lies 0.82 eV above the valence-band top, the metastable (−1/−2) lies 1.62 eV above the valence-band top and (0/−2) lies 1.80 eV above the valence-band top.", "With the Fermi level at the conduction-band bottom, Ga on Sc's site and a distant vacancy of Ga together cost 0.9 eV less, so there this vacancy may turn into such a pair. By this method a hole also traps itself in the perfect crystal, by 0.46 eV, so no more than the rest of its depth binds it to the defect. Whether a charge more positive than −1 is stable isn't known, since that turns on an energy that this method can't give.", "These numbers aren't settled, and are only for information. The charges that came out stable are +3, +1, 0, −2 and −3. With the Fermi level at the valence-band top, the formation energy came out at 8.81 eV or less at a charge of −1. A bound isn't a run's energy, but that of the next charge with a weakly bound carrier added. Counted from the valence-band top, the runs put the level (+3/+1) at 0.62 eV, the level (+1/0) at 1.23 eV and the level (0/−2) at 1.68 eV.", "O₂ is taken as no richer than at 1000 K and 1 bar, and all else is at 0 K. With the Fermi level less than 2.54 eV below the conduction-band bottom its energy is below zero, so it would form until it had pushed the Fermi level back.", "The size correction reaches 1.8 eV, so the energy at a charge of −3 is less sure. Each charge's spin was chosen at a k-point that splits degenerate levels, and in PBEsol unless another came close there, so a higher one may be the true one. Only the nearest neighbours are listed, so longer bonds may be left out. HSE06 often makes so wide a gap too narrow, by a few tenths of an eV or, in the widest, by over 2 eV, so levels may lie further from one edge or both than is given, and one just inside the true gap may be missed. The edges' error also passes into the formation energies of charged states, and of those with a shallow or localised carrier.", "The remaining notes are on the crystal's structure and ground state.", "Learned potentials relaxed some other structures of this formula and put them higher, and DFT didn't calculate them, so one may still be lower."]}, "run_times": {"this_property": ["Our DFT code, r²SCAN single point (20 atoms, 54 k-points): 9 s on 4 vCPUs (Intel Xeon Platinum 8259CL).", "Our DFT code, HSE06 single point with band energies (20 atoms, 3×3×3 k-mesh, bands at 4 k-points): 95 s on 16 vCPUs (Intel Xeon).", "Our DFT code, r²SCAN single point with band energies (20 atoms, 81 k-points, bands at 4 k-points): 8 s on 4 vCPUs (Intel Xeon 6975P-C).", "Our DFT code, r²SCAN DFPT Γ-point phonons, permittivity and Born charges with their ground state (20 atoms, 54 k-points, further k-points of its own for the field's response): 75 s on 4 vCPUs (AMD EPYC 9R45).", "pydefect, finite-size charge corrections, 83 runs: 2 to 4 s each on 4 vCPUs, summing to 3.3 min.", "Its runs, timed or not, include those on the perfect crystal, and any on an element, but not those behind its hull of competing phases."]}}